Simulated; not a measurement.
{"formula": "Rb2WSe4", "space_group": "Pnma", "property": "dielectric response", "method": {"name": "r²SCAN perturbation theory for the field, and r²SCAN+rVV10 finite displacements for the vibrations, at 0 K", "program": "dft", "known_error": "In our tests against measurements, in r²SCAN, electronic permittivities under 5, in transition metals' compounds, were typically 10% off (4 crystals), and static ones under 20 were 4% off (85, mostly measured at room temperature)."}, "notes": ["The indices and the reflectance, at normal incidence, hold well below the gap and above the vibrations, and the polarisability is by Clausius and Mossotti's relation. A single permittivity is a mean over directions, and the single index and the reflectance follow from the mean electronic permittivity. The principal indices are listed lowest first, and the birefringence is their spread.", "Tensors have x along a and y in the plane of a and b, and a Born tensor is that of the atom at its site's listed position, with a row for each direction of the field. An element's sites are numbered in the structure's order.", "The listed frequencies are harmonic, at Γ and transverse, with each degenerate set given once. Stability away from Γ wasn't calculated.", "The values leave out spin–orbit coupling.", "The remaining notes are on the crystal's structure and ground state.", "The gap in r²SCAN+rVV10 is typically 20 to 30% too narrow, by our tests."], "structure": {"cell": {"a": 9.983, "b": 7.243, "c": 12.764}, "sites": [["Rb", "4c", 0.0455, 0.25, 0.1593], ["Rb", "4c", 0.3393, 0.25, 0.8883], ["W", "4c", 0.2493, 0.25, 0.5722], ["Se", "4c", 0.2139, 0.25, 0.3929], ["Se", "4c", 0.4775, 0.25, 0.612], ["Se", "8d", 0.1481, 0.5071, 0.644]], "relaxed_in": "r²SCAN+rVV10", "starting_structure": "a calculated one from the Materials Project"}, "values": {"static_permittivity": 7.43, "electronic_permittivity": 4.67, "ionic_permittivity": 2.76, "refractive_index": 2.16, "principal_refractive_indices": [2.109, 2.161, 2.212], "birefringence": 0.103, "reflectance_below_the_gap": 0.135, "electronic_polarisability_Å3_per_formula_unit": 30.3, "static_permittivity_tensor": [[6.66, 0, 0], [0, 8.1, 0], [0, 0, 7.54]], "electronic_permittivity_tensor": [[4.45, 0, 0], [0, 4.89, 0], [0, 0, 4.67]], "born_charges_e": [{"site": "Rb1", "mean": 1.32, "tensor": [[1.17, 0, 0.09], [0, 1.42, 0], [0.17, 0, 1.37]]}, {"site": "Rb2", "mean": 1.25, "tensor": [[1.42, 0, 0.02], [0, 1.14, 0], [0.01, 0, 1.19]]}, {"site": "W", "mean": 2.28, "tensor": [[2.29, 0, 0.1], [0, 2.46, 0], [-0.03, 0, 2.08]]}, {"site": "Se1", "mean": -1.24, "tensor": [[-0.47, 0, -0.46], [0, -0.47, 0], [-0.28, 0, -2.78]]}, {"site": "Se2", "mean": -1.22, "tensor": [[-2.8, 0, -0.34], [0, -0.37, 0], [-0.44, 0, -0.5]]}, {"site": "Se3", "mean": -1.19, "tensor": [[-0.81, 0.73, 0.45], [0.86, -2.09, -0.8], [0.36, -0.77, -0.68]]}], "infrared_active_frequencies_cm-1": [26, 28, 46, 51, 53, 53, 56, 56, 64, 69, 70, 72, 75, 82, 93, 95, 107, 113, 113, 115, 118, 119, 127, 127, 285, 286, 311, 314, 316, 321, 330], "permittivity_that_each_adds": [0.04, 0.11, 0.01, 0.22, 0.0, 0.07, 0.27, 0.0, 0.48, 0.36, 0.17, 0.07, 0.16, 0.16, 0.18, 0.07, 0.0, 0.01, 0.0, 0.0, 0.01, 0.01, 0.0, 0.01, 0.01, 0.0, 0.1, 0.12, 0.05, 0.05, 0.0], "other_optical_frequencies_cm-1": [20, 23, 24, 28, 30, 31, 38, 39, 40, 42, 48, 49, 50, 52, 52, 60, 60, 61, 62, 63, 65, 65, 70, 71, 73, 80, 84, 86, 91, 105, 107, 108, 115, 116, 116, 116, 117, 119, 119, 126, 126, 285, 286, 312, 313, 314, 316, 317, 317, 324], "highest_polar_longitudinal_frequency_cm-1": 330}, "ground_state": {"method": "r²SCAN+rVV10", "program": "dft", "energy_above_hull_meV_per_atom": 0, "magnetic_order": "none"}, "notes_on_the_results": {"notes": ["Of the 2.76 that the ions add to the mean permittivity, 0.48 comes from the vibration at 64 cm⁻¹ (kinetic energy 76% Rb and 21% Se), 0.36 from that at 69 cm⁻¹ (60% Rb and 33% Se) and 0.27 from that at 56 cm⁻¹ (85% Rb and 10% Se). The lowest vibration that adds 0.1 or more is at 28 cm⁻¹ (92% Se), and adds 0.11. The polar vibrations' mean frequency, weighted by what each adds and taken over inverse squares, is 64 cm⁻¹. That leaves out those under 28 cm⁻¹, which together add only 0.04.", "The lowest optical vibration's kinetic energy is 59% Se, 24% Rb and 17% W, and the highest one's 62% Se and 38% W.", "The structure's symmetry forbids piezoelectricity."]}, "run_times": {"this_property": ["r²SCAN+rVV10 finite-difference Γ-point phonons with their ground state (28 atoms, 24 k-points): 5.6 min on 16 vCPUs (AMD EPYC).", "r²SCAN DFPT permittivity and Born charges with their ground state (28 atoms, 24 k-points, further k-points of its own for the field's response): 6 s on one H100 GPU.", "Together these used 89 vCPU-minutes and 6 s of an H100."]}}